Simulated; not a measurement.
{"formula": "V2Fe3Co4", "space_group": "C2/m", "property": "magnetic ground state among collinear orders", "method": {"name": "r²SCAN", "program": "dft", "known_error": "On metals of V to Ni other than oxides and halides in our tests, it told rightly whether a magnet has a net moment or is an antiferromagnet in 82 of 96, made strong magnets' net moments 14% too large on average, and gave moments to 13 of 22 that have no magnetic order. Its competing phases and elements may have used any of our builds. Put on one zero, their energies agreed within 0.13 meV per atom in nine of ten, but about one magnetic run in fifty ended in another state."}, "notes": ["The moments are spins alone, and a site's is that within a sphere whose radius is about 0.4 of its atom's shortest bond.", "A label such as Fe1 counts that element's sites, in the structure's order.", "Moments that are too large can reverse the polarisation's sign, as they do in iron.", "r²SCAN puts the magnetic metals Cr, Fe and Co too low in energy beside many of their compounds, so one that has been made can seem unstable, most of all where that element is among its competing phases.", "In our tests r²SCAN made most magnetic metals' net moments too large, a few by over half. A weak moment can be several times too large, and even a large one may not be real."], "caution": "Some of these results are doubtful; see the notes after them.", "values": {"magnetic_order": "ferrimagnetic", "kind_of_order_is_decided_in_this_method": true, "net_moment_μB_per_formula_unit": 12.18, "magnetisation_T": 1.34, "site_moments_μB": {"V": -1.21, "Fe1": 2.66, "Fe2": 2.81, "Co1": 1.88, "Co2": 1.86}, "spin_polarisation_at_fermi_level_percent": -35, "list_of_orders": [{"order": "the ground state's order (spins opposed in none of the Co2–Co2 pairs at 2.45 Å, none of the Co1–Fe2 pairs at 2.46 Å, none of the Co2–Fe1 pairs at 2.46 Å, none of the Co1–Co2 pairs at 2.47 Å and all of the Fe1–V pairs at 2.48 Å)", "energy_meV_per_magnetic_atom": 0}, {"order": "spins opposed in none of the Co2–Co2 pairs at 2.45 Å, none of the Co1–Fe2 pairs at 2.46 Å, none of the Co2–Fe1 pairs at 2.46 Å and all of the Co1–Co2 pairs at 2.47 Å (0.1 μB on V)", "energy_meV_per_magnetic_atom": 83}, {"order": "spins opposed in all of the Co2–Co2 pairs at 2.45 Å, none of the Co1–Fe2 pairs at 2.46 Å, none of the Co2–Fe1 pairs at 2.46 Å and none of the Co1–Co2 pairs at 2.47 Å (0.1 μB on V)", "energy_meV_per_magnetic_atom": 98}]}, "structure": {"cell": {"a": 8.982, "b": 2.915, "c": 8.536, "beta": 109.13}, "sites": [["V", "4i", 0.3328, 0, 0.7768], ["Fe", "2a", 0, 0, 0], ["Fe", "4i", 0.3367, 0, 0.4477], ["Co", "4i", 0.0037, 0, 0.6664], ["Co", "4i", 0.3349, 0, 0.1078]], "relaxed_in": "r²SCAN", "starting_structure": "a calculated one from the Alexandria database"}, "ground_state": {"method": "r²SCAN", "program": "dft", "energy_above_hull_meV_per_atom": 120}, "notes_on_the_results": {"notes": ["By their coarse meshes of k-points, the list's energies can be several meV off.", "The polarisation is averaged over about 0.1 eV, and is negative since it favours the minority spin.", "The crystal's relaxation moved far from the starting structure.", "Spins are parallel out to 2.46 Å, and opposed in all of the Fe1–V pairs at 2.48 Å and in all of the Fe2–V pairs at 2.49 Å.", "This is the lowest state found from 72 collinear starts. The list's distances and energies, per V or Fe or Co atom, are from rougher runs with fewer k-points, on the structure relaxed from parallel spins. Some spins of a parallel start turned over by themselves, so there is no relaxed parallel state to compare with. The list leaves out further states, from +115 up."]}}